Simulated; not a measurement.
{"formula": "CeMgSi2", "space_group": "I4_1/amd", "property": "Bader charges", "method": {"name": "r²SCAN, with Bader's analysis of the density", "program": "our DFT code", "known_error": "In our tests on over 100 crystals, our DFT code's and VASP's mean charges of an element differed by 0.01 e in the median, and by about 0.3 e at most, in perchlorates, where our DFT code's match a calculation with all the electrons."}, "notes": ["Sites are numbered by element in the order of the structure's list, and are given only where an element's atoms differ by 0.05 e or more.", "A Bader charge is not an oxidation state: in a salt it's usually smaller, and in an alloy it also counts how the atoms share the space.", "Our own script averages the atoms' charges, and gives any maximum of the density on a bond between two like atoms of a non-metal or metalloid to those atoms.", "Electrons between the atoms, as in an electride, count as an atom's unless the density has a maximum there.", "The remaining notes are on the crystal's structure and ground state.", "r²SCAN leaves the 4f electron of trivalent Ce at the Fermi level, which can make an insulator a metal. A partly filled 4f shell has several states in r²SCAN, and a calculation can end in one that is up to 0.1 eV per atom above the lowest.", "r²SCAN can give a metal moments that are too large, or that the real one lacks, and can choose the wrong order."], "caution": "The crystal's structure or ground state is in some doubt; see the notes after the results.", "structure": {"origin_choice": 2, "cell": {"a": 4.259, "c": 36.88}, "sites": [["Ce", "8e", 0, 0.25, 0.2975], ["Mg", "8e", 0, 0.25, 0.125], ["Si", "8e", 0, 0.25, 0.7642], ["Si", "8e", 0, 0.25, 0.8269]], "relaxed_in": "r²SCAN", "starting_structure": "a calculated one from the Materials Project"}, "values": {"mean_charges_e": {"Ce": 1.38, "Mg": 1.37, "Si": -1.38}, "charges_of_unlike_sites_e": {"Si1": -0.76, "Si2": -2.0}, "mean_basin_volumes_Å3": {"Ce": 22.1, "Mg": 8.2, "Si": 26.7}}, "ground_state": {"method": "r²SCAN", "program": "our DFT code", "energy_above_hull_meV_per_atom": 0, "magnetic_order": "antiferromagnetic"}, "notes_on_the_results": {"notes": ["The remaining notes are on the crystal's structure and ground state.", "In its magnetic order, a distortion shifts atoms by up to 0.02 Å, which is averaged out in the structure that is given."]}, "run_times": {"this_property": ["Our DFT code, r²SCAN single point with Bader charges (32 atoms, 196 k-points, spin-polarised): 24 min on 16 vCPUs (AMD EPYC)."]}}